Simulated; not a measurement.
{"formula": "RbAg4Cu3F12", "space_group": "Im-3", "property": "relaxed structure and formation energy", "method": {"name": "r²SCAN", "program": "dft", "known_error": "On oxides and halides in our tests, it missed measured formation enthalpies by 0.07 eV per atom and volumes by 1% on average. Its competing phases and elements may have used any of our builds. Put on one zero, their energies agreed within 0.13 meV per atom in nine of ten, but about one magnetic run in fifty ended in another state."}, "notes": ["A learned potential took the relaxation's first steps, and DFT finished it. No distortion of lower symmetry was looked for, except any that an order of spins or orbitals brings, so the crystal may be unstable against one.", "The hull is built from a list of measured and predicted phases of these elements, in the same method. Most of those were relaxed by a learned potential and then loosely by DFT, which in a few left the potential's cell as it was.", "In our tests the cohesive energies of 22 transition metals missed by 0.4 eV per atom on average, and a compound carries its elements' errors in proportion.", "The states at the Fermi level are averaged over about 0.1 eV.", "The formation energy is relative to bcc Rb, fcc Ag, fcc Cu and F₂ molecules.", "Our list of phases has no other structure of this formula, so none was compared.", "Without a U, r²SCAN can turn an insulating oxide or halide with moments into a metal.", "r²SCAN can give a metal moments that are too large, or that the real one lacks, and can choose the wrong order."], "values": {"formation_energy_eV_per_atom": -1.67, "energy_above_hull_meV_per_atom": 44, "cohesive_energy_eV_per_atom": 3.39, "band_gap_eV": 0.0, "states_at_fermi_level_per_eV_per_atom": 0.29, "unenhanced_sommerfeld_coefficient_mJ_per_K2_per_mol_of_atoms": 0.69, "density_g_per_cm3": 5.32, "volume_Å3_per_atom": 14.59, "magnetic_order": "ferromagnetic", "kind_of_order_is_decided_in_this_method": true, "net_moment_μB_per_formula_unit": 4.0, "dimensions_of_bonding": 3, "is_polar": false, "nearest_neighbours_Å": {"Cu–F": 1.89, "Ag–F": 2.35, "Rb–F": 3.11}, "neighbours": {"Rb": "12 F at 3.11 Å [distorted RbF₁₂ icosahedron]", "Ag": "6 F at 2.35 Å [AgF₆ octahedron, angles 85 to 95°]", "Cu": "4 F at 1.89 Å [CuF₄ square]", "F": "1 Cu at 1.89 Å, 2 Ag at 2.35 Å and 1 Rb at 3.11 Å"}, "shortest_distances_of_other_pairs_Å": {"Rb–Ag": 3.62, "Ag–Cu": 3.62}, "lowest_mixture_of_other_formulas": [{"formula": "AgCuF3", "space_group": "P-1", "share_of_atoms": 0.5, "formation_energy_eV_per_atom": -1.578, "structure_is_from": "the Materials Project"}, {"formula": "Ag3CuF6", "space_group": "P2_1/c", "share_of_atoms": 0.25, "formation_energy_eV_per_atom": -1.444, "structure_is_from": "OQMD"}, {"formula": "Rb2AgCuF6", "space_group": "Fm-3m", "share_of_atoms": 0.25, "formation_energy_eV_per_atom": -2.253, "structure_is_from": "OQMD"}], "energy_above_that_mixture_meV_per_atom": 44}, "structure": {"cell": {"a": 8.357}, "sites": [["Rb", "2a", 0, 0, 0], ["Ag", "8c", 0.25, 0.25, 0.25], ["Cu", "6b", 0, 0.5, 0.5], ["F", "24g", 0, 0.1566, 0.3373]], "relaxed_in": "r²SCAN", "before_relaxation": {"source": "a calculated one from the Alexandria database", "space_group": "Im-3", "cell": {"a": 8.504}, "sites": [["Rb", "2a", 0, 0, 0], ["Ag", "8c", 0.25, 0.25, 0.25], ["Cu", "6b", 0, 0.5, 0.5], ["F", "24g", 0, 0.1559, 0.3367]]}}, "notes_on_the_results": {"notes": ["Through its 6 F, Ag shares corners with 6 Ag (Ag–F–Ag 126°) and 6 Cu. Through its 4 F, Cu shares corners with 8 Ag. That count leaves out Rb.", "Its Fermi level lies about 0.2 eV below a gap of about 1.1 eV, with 1 hole between them for every 20 atoms."]}, "run_times": {"relaxation_and_ground_state": ["The learned potential PET-MAD, first guess at the structure, which DFT may not use (20 atoms): 18 s on 4 vCPUs (Intel Xeon).", "r²SCAN single point, 4 runs (20 atoms): from 8 s (4×4×4 k-mesh, light settings) to 20 s (4×4×4 k-mesh, spin-polarised, light settings) on 4 vCPUs (Intel Xeon), summing to 59 s.", "r²SCAN single point, 10 runs (spin-polarised): from 5 s (20 atoms, 4×4×4 k-mesh, light settings) to 58 s (20 atoms, 7×7×7 k-mesh) on 16 vCPUs, summing to 3.2 min.", "r²SCAN relaxation (20 atoms, 5×5×5 k-mesh, spin-polarised, 4 steps): 15 s on 16 vCPUs (Intel Xeon).", "r²SCAN single point with band energies, 2 runs (20 atoms, 7×7×7 k-mesh, spin-polarised): 17 s (bands at 2 k-points) and 28 s (bands at 59 k-points) on 16 vCPUs (Intel Xeon).", "Together these used 73 vCPU-minutes."]}}